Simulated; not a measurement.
{"formula": "RhIr2", "space_group": "Immm", "property": "Mössbauer parameters", "of": {"nucleus": "193Ir"}, "method": {"name": "r²SCAN", "program": "dft", "known_error": "These runs use's own PAW data, which differ from the ground state's."}, "notes": ["Spin–orbit coupling is left out, which can move the gradients at and beside Ir. In our tests it moved some heavy elements' by next to nothing, and Bi's in Bi₂Se₃ by over half.", "The line was fitted to shifts from −2.26 to +0.26 mm/s, so one outside that range may be further off."], "structure": {"cell": {"a": 2.708, "b": 3.83, "c": 8.112}, "sites": [["Rh", "2a", 0, 0, 0], ["Ir", "4i", 0, 0, 0.3319]], "relaxed_in": "r²SCAN", "starting_structure": "a calculated one from the Alexandria database"}, "values": {"sites": {"Ir": {"isomer_shift_mm_per_s": 0.33, "quadrupole_splitting_mm_per_s": -0.33, "Vzz_1e21_V_per_m2": -2.16, "asymmetry": 0.13, "Vzz_axis": "along a (towards a neighbouring Ir)"}}}, "ground_state": {"method": "r²SCAN", "program": "dft", "energy_above_hull_meV_per_atom": 0, "magnetic_order": "none"}, "notes_on_the_results": {"notes": ["The parameters are for atoms at rest. Velocities are for the γ ray of 73 keV. The splitting has the sign of eQVzz, for the ground level's tabulated quadrupole moment Q of +751 mb (Stone, IAEA, INDC(NDS)-0833, 2021).", "By Löwdin's projections in the DFT code, Ir's d orbitals hold 7.83 electrons, and dxy + dx²−y² − (dxz + dyz)/2 − dz² is 0.00, with z along the axis of Vzz. These counts move charge from anions to cations, so they compare only between sites with like neighbours, and to about 0.03 electron. A positive imbalance makes Vzz more positive, but uneven p orbitals, which aren't counted, often outweigh it.", "The isomer shift is against Ir metal, from the density at the nucleus by a straight line that is fitted to the measured shifts of 7 sites. So few sites make the known error itself unsure, and five of them are complex ions, which we calculated in salts of our own choice."]}, "run_times": {"this_property": ["r²SCAN single point with electric field gradients (3 atoms, 24,000 k-points): 2.6 min on 4 vCPUs (Intel Xeon).", "r²SCAN single point with electric field gradients on a coarser k-mesh as a check (3 atoms, 9,000 k-points): 72 s on 4 vCPUs (Intel Xeon).", "r²SCAN single point (3 atoms, 4,608 k-points): 19 s on 4 vCPUs (AMD EPYC).", "Together these used 17 vCPU-minutes."]}}